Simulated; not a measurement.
{"material": "Pm-3m PrMg(110) on Pmmn Cu₃Al(001)", "family": "joints between two conductors", "design": {"substrate": "Cu3Al", "film": "PrMg", "fit": 1}, "method": "One abrupt interface between two stoichiometric slabs in vacuum, at 0 K, with the film strained to the substrate. Indices are on the axes of each space group's standard setting. Each crystal was relaxed beforehand in r²SCAN+rVV10 in VASP. The learned potential PET-MAD ranked its faces and endings, and with D3 chose the arrangement, and but for magnetic metals and some other magnets set the film's thinning and inner displacements and each slab's far face, which DFT holds as they are. r²SCAN+rVV10 in our DFT code (PAW, 480 eV, dipole correction) relaxed up to 6 Å on each side of the interface, and the same atoms of each slab alone, for up to three pairs of endings. The values are those of the pair with the highest work of separation less the cost of its two cuts, which is the potential's less what the bare slabs gain in DFT.", "check_against_measurements": {"summary": "The works were compared with published values for 30 pairs. The 6 pairs of solid elements, whose values rest on estimated surface energies, were 0.27 J/m² off (root mean square), but the 24 of a metal on a carbide, nitride or boride, mostly measured as liquid drops and then raised by 28% (the median by which the solid metals' calculated surface energies exceed their liquids' measured surface tensions), were 1.3 J/m² too high on average, and their differences hardly beat predicting none (1.15 against 1.26 J/m²). The work functions of 41 faces, nearly all of elements, were 0.31 eV off, and 0.11 eV too low on average. Works between other compounds, and the distance, are unchecked. About a fifth of the library was added after this comparison: most of its magnets, ordered alloys and semimetals, every crystal of over 24 atoms, and those with Pr, Nd or a noble gas.", "properties": {"work of separation": {"bar": "missed, with an error in a change of 1.18 J/m², against a bar of 0.45 and 1.44 for predicting no change", "least_change_taken_as_resolved": "1.45 J/m²"}, "contact potential": {"bar": "missed, with an error in a change of 0.41 eV, against a bar of 0.30 and 0.82 for predicting no change", "least_change_taken_as_resolved": "0.45 eV"}}}, "warnings": ["The 4f electrons of Pr are held in the core, as for a trivalent atom, by pslibrary's PAW files with an added f projector that was set by agreement with VASP.", "Nothing tests how far the two crystals would react in time, or whether this interface could be grown. Other faces, endings or oxygen contents can give very different values."], "substrate": {"formula": "Cu3Al", "space_group": "Pmmn", "lattice_lengths_A": [4.175, 5.096, 4.498], "face": "(001)", "cells_in_the_ending": 1, "outer_planes_before_relaxing": "Cu₂, CuAl at 0.8 Å, CuAl at 2.3 Å", "on_the_relaxed_bare_face": "each element's outermost atom lies at a depth of 0.0 Å for Cu and 0.5 Å for Al", "bare_work_function_eV": 4.81}, "film": {"formula": "PrMg", "space_group": "Pm-3m", "lattice_lengths_A": [3.909, 3.909, 3.909], "face": "(110)", "cells_in_the_ending": 1, "outer_planes_before_relaxing": "PrMg, PrMg at 2.8 Å", "on_the_relaxed_bare_face": "each element's outermost atom lies at a depth of 0.0 Å for Pr and 0.1 Å for Mg", "note": "The lattice lengths are the unstrained crystal's, and the bare levels the strained film's.", "bare_work_function_eV": 3.42}, "fit": "4 cells of PrMg(110) on 4 of Cu₃Al(001), with [1-11] along [110], in 85.1 Å² and 136 atoms; the film is strained by +1.7% and −3.2% in the plane and −0.3% along its normal", "values": {"work_of_separation_J_per_m2": 2.53, "shortest_distance_across_A": 2.59, "contact_potential_eV": -1.39}, "standard_errors": {}, "definitions": {"work_of_separation_J_per_m2": "The energy to part the interface into two relaxed slabs, with the film still strained.", "shortest_distance_across_A": "The shortest distance between an atom of the substrate and one of the film.", "contact_potential_eV": "The film's work function less the substrate's, on the bare faces that join."}, "search": ["the learned potential PET-MAD, with D3's dispersion, relaxed 32 placings of 2 pairs of endings, and has a work of separation of 2.75 J/m² for this one", "Cu₃Al ends, before relaxing and in one cell of its face, in Cu₂, CuAl at 0.8 Å, CuAl at 2.3 Å", "PrMg ends, before relaxing and in one cell of its face, in PrMg, PrMg at 2.8 Å", "the potential has no spin, and was given La in place of Pr"], "other_endings": ["in the same DFT with Cu₃Al ending in CuAl, Cu₂ at 0.8 Å, Cu₂ at 2.2 Å, which ranks 0.21 J/m² behind: contact potential −1.07 eV and work of separation 2.34 J/m², with a bare work function of 4.50 eV for Cu₃Al and Mg–Cu nearest across (its joined cell's furthest atom, of Mg, moved 0.56 Å)"], "bonding": "shortest distance across 2.59 Å (Mg–Cu, the film's atom first); contacts within 1.17 times their covalent radii and 0.7 Å of both atoms' shortest: Mg–Cu 11.7 per nm² at 2.59–3.01 Å, Pr–Cu 11.7 per nm² at 2.72–3.25 Å, Pr–Al 3.5 per nm² at 3.35–3.49 Å", "structure": {"cell_A": [[4.175, 5.096, 0.0], [-8.35, 10.192, 0.0], [0.0, 0.0, 38.4]], "symbols": "Cu Cu Cu Al Al Cu Cu Cu Cu Cu Cu Al Al Cu Cu Cu Cu Cu Cu Al Al Cu Cu Cu Cu Cu Cu Al Al Cu Cu Cu Cu Cu Cu Al Al Cu Cu Cu Cu Cu Cu Al Al Cu Cu Cu Cu Cu Cu Al Al Cu Cu Cu Cu Cu Cu Al Al Cu Cu Cu Cu Cu Cu Al Al Cu Cu Cu Cu Cu Cu Al Al Cu Cu Cu Cu Cu Cu Al Al Cu Cu Cu Cu Cu Cu Al Al Cu Cu Cu Pr Mg Pr Mg Pr Mg Pr Mg Pr Mg Pr Mg Pr Mg Pr Mg Pr Mg Pr Mg Pr Mg Pr Mg Pr Mg Pr Mg Pr Mg Pr Mg Pr Mg Pr Mg Pr Mg Pr Mg", "substrate_atoms": 96, "positions_from_the_learned_potential_A": [[-2.09, 6.36, 6.74], [-2.09, 8.93, 6.74], [-0.0, 10.19, 7.34], [-4.18, 7.64, 7.26], [-2.09, 5.1, 8.88], [-2.09, 7.64, 8.9], [-4.18, 6.38, 9.59], [-4.18, 8.91, 9.59], [-2.09, 6.37, 11.07], [-2.09, 8.92, 11.07], [-4.18, 5.1, 11.8], [-4.18, 7.64, 11.81], [-2.09, 5.1, 13.26], [-2.09, 7.64, 13.28], [-4.17, 6.38, 14.0], [-4.17, 8.93, 14.02], [-2.09, 6.37, 15.52], [-2.09, 8.93, 15.51], [-4.17, 5.13, 16.15], [-4.17, 7.66, 16.2], [-2.07, 5.11, 17.93], [-2.08, 7.67, 17.78], [-4.23, 6.36, 18.37], [-4.18, 8.9, 18.44], [-2.09, 11.46, 6.74], [-6.26, 8.93, 6.74], [-4.18, 10.19, 7.34], [-4.18, 12.74, 7.26], [-2.09, 10.19, 8.88], [-2.09, 12.74, 8.9], [-4.18, 11.47, 9.59], [-4.18, 14.01, 9.59], [-2.09, 11.47, 11.07], [-6.26, 8.92, 11.07], [-4.18, 10.19, 11.8], [-4.18, 12.74, 11.81], [-2.09, 10.19, 13.26], [-2.09, 12.74, 13.28], [-4.17, 11.46, 14.01], [-4.18, 14.02, 14.0], [-2.09, 11.46, 15.48], [-6.26, 8.94, 15.47], [-4.17, 10.2, 16.23], [-4.18, 12.74, 16.18], [-2.12, 10.22, 17.86], [-2.1, 12.75, 17.64], [-4.19, 11.5, 18.44], [-4.18, 13.98, 18.41], [-6.26, 11.46, 6.74], [2.09, 3.83, 6.74], [-4.18, 15.29, 7.34], [-0.0, 2.55, 7.26], [-6.26, 10.19, 8.88], [-6.26, 12.74, 8.9], [-0.0, 1.28, 9.59], [-0.0, 3.81, 9.59], [-6.26, 11.47, 11.07], [2.09, 3.82, 11.07], [0.0, 0.0, 11.8], [0.0, 2.55, 11.81], [-6.26, 10.19, 13.26], [2.09, 2.55, 13.28], [0.0, 1.26, 14.01], [-0.0, 3.82, 14.0], [-6.26, 11.44, 15.48], [2.09, 3.83, 15.48], [4.16, 5.09, 16.21], [-0.0, 2.54, 16.18], [-6.26, 10.19, 17.82], [-6.26, 12.73, 17.64], [0.01, 1.28, 18.39], [0.03, 3.8, 18.41], [2.09, 6.36, 6.74], [-2.09, 3.83, 6.74], [-0.0, 5.09, 7.34], [-0.0, 7.64, 7.26], [2.09, 5.1, 8.88], [2.09, 7.64, 8.9], [-0.0, 6.38, 9.59], [-0.0, 8.91, 9.59], [2.09, 6.37, 11.07], [-2.09, 3.82, 11.07], [0.0, 5.1, 11.8], [0.0, 7.64, 11.81], [2.09, 5.1, 13.26], [-2.09, 2.55, 13.28], [-0.0, 6.35, 13.99], [-0.0, 8.94, 13.99], [2.09, 6.35, 15.48], [-2.09, 3.84, 15.5], [-0.01, 5.08, 16.2], [-0.0, 7.63, 16.08], [2.09, 5.07, 17.87], [2.1, 7.62, 17.66], [0.0, 6.44, 18.28], [0.04, 8.89, 18.17], [1.03, 1.65, 31.66], [3.12, 4.2, 31.48], [-4.7, 12.48, 28.83], [0.51, 3.56, 28.94], [1.05, 1.66, 26.06], [3.14, 4.2, 26.06], [-4.64, 12.62, 23.21], [0.39, 3.26, 23.33], [-6.43, 12.38, 20.55], [3.6, 4.99, 20.64], [-0.01, 5.47, 31.66], [-2.1, 2.93, 31.48], [2.6, 6.11, 28.83], [-0.53, 7.38, 28.94], [0.0, 5.48, 26.06], [-2.08, 2.93, 26.06], [2.13, 6.09, 23.26], [-0.96, 7.53, 23.39], [0.09, 5.58, 20.89], [-1.62, 2.74, 20.25], [-1.06, 9.3, 31.66], [-3.14, 6.75, 31.48], [-2.61, 4.84, 28.83], [-1.57, 11.21, 28.94], [-1.04, 9.3, 26.06], [-3.13, 6.75, 26.06], [-2.68, 4.7, 23.22], [-1.86, 10.82, 23.32], [-0.38, 9.47, 20.77], [-2.86, 7.24, 20.41], [-6.27, 8.02, 31.66], [-4.19, 10.57, 31.48], [-3.66, 8.66, 28.83], [-6.79, 9.93, 28.94], [-6.26, 8.03, 26.06], [-4.17, 10.57, 26.06], [-4.16, 8.41, 23.36], [-6.98, 10.24, 23.19], [-6.28, 7.97, 20.54], [-3.79, 10.25, 20.71]], "relaxed_positions_A": [[-2.09, 6.36, 6.74], [-2.09, 8.93, 6.74], [0.0, 10.19, 7.34], [-4.18, 7.64, 7.26], [-2.09, 5.1, 8.88], [-2.09, 7.64, 8.9], [-4.18, 6.38, 9.59], [-4.18, 8.91, 9.59], [-2.09, 6.37, 11.07], [-2.09, 8.92, 11.07], [-4.18, 5.1, 11.8], [-4.18, 7.64, 11.81], [-2.09, 5.1, 13.26], [-2.09, 7.64, 13.28], [-4.16, 6.38, 14.04], [-4.18, 8.93, 14.06], [-2.1, 6.37, 15.56], [-2.09, 8.93, 15.53], [-4.18, 5.13, 16.22], [-4.16, 7.68, 16.29], [-2.08, 5.12, 17.97], [-2.1, 7.66, 17.88], [-4.26, 6.35, 18.44], [-4.15, 8.92, 18.59], [-2.09, 11.46, 6.74], [-6.26, 8.93, 6.74], [-4.18, 10.19, 7.34], [-4.18, 12.74, 7.26], [-2.09, 10.19, 8.88], [-2.09, 12.74, 8.9], [-4.18, 11.47, 9.59], [-4.18, 14.01, 9.59], [-2.09, 11.47, 11.07], [-6.26, 8.92, 11.07], [-4.18, 10.19, 11.8], [-4.18, 12.74, 11.81], [-2.09, 10.19, 13.26], [-2.09, 12.74, 13.28], [-4.17, 11.46, 14.05], [-4.17, 14.02, 14.04], [-2.07, 11.47, 15.51], [-6.27, 8.93, 15.51], [-4.18, 10.2, 16.28], [-4.17, 12.73, 16.26], [-2.13, 10.21, 17.85], [-2.08, 12.75, 17.72], [-4.2, 11.51, 18.52], [-4.17, 13.99, 18.48], [-6.26, 11.46, 6.74], [2.09, 3.83, 6.74], [-4.18, 15.29, 7.34], [-0.0, 2.55, 7.26], [-6.26, 10.19, 8.88], [-6.26, 12.74, 8.9], [0.0, 1.28, 9.59], [-0.0, 3.81, 9.59], [-6.26, 11.47, 11.07], [2.09, 3.82, 11.07], [0.0, 0.0, 11.8], [0.0, 2.55, 11.81], [-6.26, 10.19, 13.26], [2.09, 2.55, 13.28], [0.0, 1.26, 14.04], [-0.01, 3.82, 14.03], [-6.26, 11.44, 15.52], [2.09, 3.81, 15.51], [4.16, 5.08, 16.25], [0.01, 2.53, 16.24], [-6.25, 10.18, 17.89], [-6.27, 12.73, 17.72], [-0.04, 1.25, 18.46], [0.02, 3.8, 18.48], [2.09, 6.36, 6.74], [-2.09, 3.83, 6.74], [0.0, 5.09, 7.34], [-0.0, 7.64, 7.26], [2.09, 5.1, 8.88], [2.09, 7.64, 8.9], [0.0, 6.38, 9.59], [-0.0, 8.91, 9.59], [2.09, 6.37, 11.07], [-2.09, 3.82, 11.07], [0.0, 5.1, 11.8], [0.0, 7.64, 11.81], [2.09, 5.1, 13.26], [-2.09, 2.55, 13.28], [-0.01, 6.35, 14.01], [0.0, 8.95, 14.01], [2.09, 6.35, 15.51], [-2.09, 3.84, 15.54], [-0.0, 5.07, 16.23], [-0.01, 7.64, 16.11], [2.07, 5.05, 17.88], [2.11, 7.62, 17.72], [0.01, 6.44, 18.27], [0.06, 8.88, 18.25], [1.26, 1.86, 31.83], [3.35, 4.41, 31.66], [-4.47, 12.69, 29.0], [0.75, 3.77, 29.11], [1.28, 1.86, 26.24], [3.37, 4.41, 26.24], [-4.47, 12.72, 23.49], [0.77, 3.77, 23.54], [-6.67, 12.25, 20.66], [3.4, 4.88, 20.71], [0.22, 5.68, 31.83], [-1.87, 3.13, 31.66], [2.84, 6.32, 29.0], [-0.3, 7.59, 29.11], [0.24, 5.69, 26.24], [-1.85, 3.14, 26.24], [2.8, 6.39, 23.49], [-0.36, 7.6, 23.59], [0.08, 5.66, 20.87], [-1.73, 2.87, 20.34], [-0.83, 9.5, 31.83], [-2.91, 6.95, 31.66], [-2.38, 5.04, 29.0], [-1.34, 11.41, 29.11], [-0.81, 9.51, 26.24], [-2.9, 6.96, 26.24], [-2.41, 5.03, 23.44], [-1.42, 11.35, 23.49], [-0.72, 9.46, 20.8], [-3.0, 7.16, 20.55], [-6.04, 8.23, 31.83], [-3.96, 10.78, 31.66], [-3.43, 8.87, 29.0], [-6.56, 10.14, 29.11], [-6.03, 8.23, 26.24], [-3.94, 10.78, 26.24], [-3.49, 8.78, 23.54], [-6.57, 10.19, 23.41], [-6.28, 8.11, 20.66], [-3.89, 10.41, 20.84]], "largest_force_eV_per_A": 0.054}, "run_times": ["structure search with the learned potential PET-MAD and D3 (136 atoms): 202 s on 16 vCPUs (AMD EPYC).", "r²SCAN+rVV10 relaxation of a slab in our DFT code, 5 runs (40 to 136 atoms): 188 to 2,913 s each on 16 vCPUs (AMD EPYC, Intel Xeon).", "r²SCAN+rVV10 single point of a slab in our DFT code, 2 runs (136 atoms): 349 to 404 s each on 60 vCPUs (Intel Xeon).", "r²SCAN+rVV10 single point of a slab in our DFT code, 3 runs (40 to 96 atoms): 125 to 518 s each on 16 vCPUs (Intel Xeon)."]}